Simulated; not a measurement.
{"formula": "La6ScAg5", "space_group": "Cmmm", "property": "optical response and colour of a metal", "method": {"name": "r²SCAN", "program": "dft", "known_error": "In our tests on 21 metals, its reflectance near 633 nm missed the measured one by 4 percentage points in the median, but by 19 to 28 in copper, TiN and AuAl₂, and in an earlier test by 38 in VN."}, "notes": ["The spectrum is that of independent particles, without local fields or spin–orbit coupling. The free electrons' damping isn't calculated, but taken as 0.1 eV. The transitions between bands are smeared by 0.1 eV, and their lifetimes, which would smooth peaks and dips, are left out.", "A reflectance is a flat surface's at normal incidence, and the colour is that of its mirror reflection in daylight. They and ε are means over polarisations. The film is free-standing and has that mean ε, and the sunlight is AM1.5G. The sphere is far smaller than the wavelength, and a value for a range is a mean over photon energy.", "r²SCAN puts the filled d bands of Ag too high, so any transitions from them begin too low, in a true metal by some tenths of an eV. r²SCAN misplaces the f levels of La, so the transitions from or to them are unreliable.", "The lowest plasmon is taken as the first energy at which ε₁ rises through zero with an ε₂ under 2, or under 5 if that zero is sharp. The strongest peak of energy loss can lie far higher. Over 8 eV ε₁ often grazes zero, so the plasmon can be many eV wide, and another zero could have counted. Its energy hasn't been tested against measurement."], "structure": {"cell": {"a": 5.34, "b": 16.53, "c": 7.675}, "sites": [["La", "4k", 0, 0, 0.2713], ["La", "8n", 0, 0.3253, 0.2432], ["Sc", "2b", 0.5, 0, 0], ["Ag", "2c", 0.5, 0, 0.5], ["Ag", "4i", 0, 0.1413, 0], ["Ag", "4j", 0, 0.1681, 0.5]], "relaxed_in": "r²SCAN", "starting_structure": "a calculated one from the Alexandria database"}, "values": {"unscreened_plasma_energy_of_free_electrons_eV": 2.45, "least_unscreened_plasma_energy_over_polarisations_eV": 2.37, "polarisation_of_plasmon_and_onset": "none, as they are those of the mean ε", "lowest_plasmon_eV": 10.78, "interband_onset_eV": null, "reflectance_percent": {"450 nm": 45, "550 nm": 54, "633 nm": 57, "650 nm": 57}, "permittivity_at_633_nm": {"ε1": -5.2, "ε2": 14}, "interband_ε2": {"0.5 eV": 87, "0.75 eV": 67, "1 eV": 42, "1.25 eV": 28, "1.5 eV": 19, "2 eV": 14, "3 eV": 8.5, "5 eV": 5.3}, "plasmonic_quality_−ε1/ε2_at_633_nm": 0.37, "colour_CIELAB": {"L*": 79, "a*": -3, "b*": 8, "C*": 9}, "sunlight_absorbed_by_an_opaque_piece_percent": 39, "daylight_through_a_10_nm_film_percent": 33, "width_of_hyperbolic_range_eV": 0.0, "absorption_of_a_small_sphere_in_water_um2_per_um3": {"400 to 700 nm": 25, "700 to 1350 nm": 5.7}, "mean_interband_ε2_from_800_to_2500_nm": 46}, "ground_state": {"method": "r²SCAN", "program": "dft", "energy_above_hull_meV_per_atom": 50, "magnetic_order": "none"}, "notes_on_the_results": {"notes": ["The free electrons' plasma energy is 2.45 eV (2.6 along a, 2.4 along b and 2.4 along c). The mean ε₁ first rises through zero at 0.25 eV, but with an ε₂ of 179 that is too damped to count as a plasmon. The lowest zero that is sharp, or has little loss, is the plasmon at 10.78 eV.", "The mean ε₂ of the transitions between bands is already over 1 at 0.3 eV, the lowest energy that is looked at, so no onset is given. A clear window, in which it stays under 1 just above the plasmon, is looked for only where the plasmon lies under 5 eV.", "At 633 nm, depending on the polarisation, it reflects 56% along a, 57% along b and 58% along c, a contrast of 2 points.", "The absorption of a small sphere of it in water has no strong, clear peak between 0.5 and 5 eV, but rises to 74 μm² per μm³ by 5 eV. The sphere's plasmon needs ε₁ near −3.5 and a small ε₂.", "From 4.69 eV to 5.00 eV, ε₁ is negative for one polarisation and positive for another, and that is the widest of several such stretches. But to count as hyperbolic it has to be larger in size than ε₂ in both, and no such range is 0.05 eV wide. Within that stretch it comes nearest at 4.84 eV, where ε is −0.32 + 5.3i along a, 0.25 + 5.0i along b and −1.0 + 5.3i along c."]}, "run_times": {"this_property": ["r²SCAN single point with independent-particle optics (12 atoms, 200 k-points, 100-point k-mesh for the optics, 256 bands, k·p interpolation between the k-points): 4.2 min on 4 vCPUs (AMD EPYC)."]}}